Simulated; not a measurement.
{"formula": "In2AsP", "space_group": "P-4m2", "property": "point defect", "of": {"defect": "P on As's site"}, "method": {"name": "r²SCAN+rVV10 supercell at one k-point, searched from several starting structures in PBEsol, corrected for its size, and set against HSE06's band edges", "program": "VASP 6.6.1, with our DFT code for the band edges and the permittivity, and pydefect 0.10.1 for the correction", "known_error": "This sort of defect wasn't checked systematically, but donors' levels deeper than 0.1 eV were 0.4 eV from measured ones on average, and anion vacancies' 0.6 eV; formation energies were 0.5 eV off for Schottky and Frenkel pairs, nearly all in halides, and a like calculation of neutral oxygen vacancies was 0.8 eV off."}, "notes": ["Charges from +2 to −2 were calculated, in a supercell of 48 atoms whose images lie 11.2 Å apart. There, at one mean-value k-point, away from Γ, VASP relaxed 14 defect structures with PBEsol, and then, with r²SCAN+rVV10, the best at each charge that the defect held. A relaxation stops, often at its first step in the second functional, once it is predicted to gain under 4 meV more in the first or 8 meV in the second, and that gain is counted. One that runs out of steps may have up to 50 meV left. The size correction (after Kumagai and Oba) uses a static permittivity of 13.9 to 14.0 by axis.", "An electron that might trap itself beside it wasn't sought. Only the nearest neighbours are listed, so longer bonds may be left out."], "caution": "Some of these results are doubtful; see the notes after them.", "structure": {"cell": {"a": 4.231, "c": 5.98}, "sites": [["In", "2g", 0, 0.5, 0.2578], ["As", "1a", 0, 0, 0], ["P", "1c", 0.5, 0.5, 0.5]], "relaxed_in": "r²SCAN+rVV10", "starting_structure": "a calculated one from the Materials Project"}, "values": {"host_band_gap_eV": 0.88, "stable_charges": [0], "transition_levels": [], "formation_energy_with_fermi_level_at_valence_band_top_eV": {"0": 0.01}, "formation_energy_with_fermi_level_in_mid_gap_eV": 0.01, "growth_for_these_energies": {"favours_the_defect": "most", "chemical_potentials_from_elements_at_0_K_eV": {"P": 0.0, "As": -0.02}, "in_equilibrium_with": ["solid InP from the Materials Project"]}}, "ground_state": {"method": "r²SCAN+rVV10", "program": "our DFT code", "energy_above_hull_meV_per_atom": 5, "magnetic_order": "none"}, "notes_on_the_results": {"notes": ["Aligned by the mean electrostatic potential, HSE06's valence-band top lies 0.18 eV below r²SCAN+rVV10's, and its conduction-band bottom 0.14 eV above r²SCAN+rVV10's, whose gap is 0.56 eV with the supercell's settings. Unless it is said below, a deep level stays put while those edges move, so its depth changes by that edge's shift.", "The defect is neutral at every Fermi level, with no level in the gap.", "At a charge of 0, it has 4 In at 2.56 Å, where As had 4 In at 2.62 Å.", "These energies put the crystal 5 meV per atom above its competing phases of other formulas, which is within the functional's error, so it is taken as level with them, which narrows the chemical potentials' range or fixes them.", "With the Fermi level at the valence-band top, the formation energy is 1.70 eV at a charge of +2. By these runs that charge is never stable, and in a larger cell the defect may not keep it.", "Another form of this crystal is 3 meV per atom lower, so this one may be unstable to a distortion that this supercell can't hold.", "The remaining notes are on the crystal's structure and ground state.", "At its size, the gap in r²SCAN+rVV10 is typically 20 to 40% too narrow, by our tests, and can be under half the real one."]}, "run_times": {"this_property": ["Our DFT code, r²SCAN single point, 2 runs (4 atoms): 4 s (96 k-points) and 6 s (392 k-points) on 4 vCPUs (AMD EPYC).", "Our DFT code, r²SCAN single point with band energies, 3 runs (4 atoms): from 6 s (216 k-points, bands at 3 k-points) to 10 s (216 k-points, bands at 123 k-points) on 4 vCPUs (AMD EPYC), summing to 22 s.", "Our DFT code, HSE06 single point (4 atoms, 245 k-points): 21 s on 16 vCPUs (AMD EPYC).", "Our DFT code, r²SCAN DFPT Γ-point phonons, permittivity and Born charges with their ground state (4 atoms, 392 k-points, further k-points of its own for the field's response): 32 s on 16 vCPUs (AMD EPYC).", "pydefect, finite-size charge corrections, 13 runs: 2 to 3 s each on 4 vCPUs (AMD EPYC), summing to 27 s.", "Its runs, timed or not, include those on the perfect crystal, and any on an element, but not those behind its hull of competing phases."]}}